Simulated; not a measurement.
{"formula": "TiNi2Cu2", "space_group": "Immm", "property": "plasma frequency and Fermi velocity", "method": {"name": "r²SCAN", "program": "The DFT code and BoltzTraP2 26.3.1", "known_error": "In our tests on 28 metals, its plasma frequencies missed the measured ones by 13% in the median and were mostly too high, most of all in the magnets Fe and FeSn, at 1.7 and 2.6 times the measured."}, "notes": ["BoltzTraP2 interpolated the bands from 1449 irreducible k-points. The sums over the Fermi surface are at 300 K, without spin–orbit coupling. The plasma frequency is Drude's, unscreened. All electrons are taken to have one mean free path λ, which isn't calculated. Correlations that make electrons heavier are left out."], "values": {"plasma_frequency_eV": 4.21, "rms_fermi_velocity_1e5_m_per_s": 3.69, "resistivity_times_mean_free_path_1e-16_ohm_m2": 11.5, "lowest_plasma_frequency_eV": 3.68, "highest_plasma_frequency_eV": 4.58, "resistivity_times_mean_free_path_along_best_axis_1e-16_ohm_m2": 11.0, "resistivity_times_mean_free_path_along_worst_axis_1e-16_ohm_m2": 12.2}, "structure": {"cell": {"a": 2.91, "b": 3.082, "c": 13.297}, "sites": [["Ti", "2a", 0, 0, 0], ["Ni", "4i", 0, 0, 0.3995], ["Cu", "4i", 0, 0, 0.2035]], "relaxed_in": "r²SCAN", "starting_structure": "a calculated one from the Alexandria database"}, "ground_state": {"method": "r²SCAN", "program": "dft", "energy_above_hull_meV_per_atom": 82, "magnetic_order": "none"}, "notes_on_the_results": {"notes": ["The plasma frequency is 4.58 eV along b, 4.32 along a and 3.68 along c, with a root mean square of 4.21. On their own k-mesh, these sums have 0.59 states per eV and atom at the Fermi level.", "The resistivity times λ is 11.0 × 10⁻¹⁶ Ω m² along b, 11.5 along a and 12.2 along c, with a harmonic mean of 11.5."]}, "run_times": {"this_property": ["r²SCAN single point with band energies, 4 runs (5 atoms, 720 k-points): from 16 s (bands at 214 k-points) to 23 s (bands at 320 k-points) on 4 vCPUs (AMD EPYC), summing to 80 s.", "r²SCAN single point with band energies (5 atoms, 720 k-points, bands at 1,449 k-points): 12 s on 16 vCPUs (AMD EPYC).", "BoltzTraP2, band interpolation and Boltzmann transport, 3 runs (5 atoms, 4 bands): from 6 s (214 irreducible k-points) to 12 s (1,449 irreducible k-points) on 4 vCPUs (AMD EPYC), summing to 24 s.", "Together these used 10 vCPU-minutes."]}}